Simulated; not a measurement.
{"formula": "C8H11N3O4", "space_group": "P2_1", "property": "band gap", "method": {"name": "HSE06, without phonons or spin–orbit coupling, but for the values that name the coupling", "program": "dft", "known_error": ""}, "notes": ["HSE06's band edges were sought on its k-mesh, at points where the ground state's bands lie at or near their edges, and where its own levels pointed to a narrower gap. So a place that symmetry doesn't fix is usually taken from those bands, and is only rough.", "Coordinates of k are in the reciprocal axes of the conventional cell."], "values": {"band_gap_eV": 3.93, "gap_type": "indirect", "valence_top_at": "Γ", "conduction_bottom_at": "near k = (0, 0.47, 0)", "least_direct_gap_eV": 4.03, "least_direct_gap_at": "near k = (0, 0.4, 0)", "band_gap_with_spin_orbit_eV": 3.93}, "structure": {"cell": {"a": 8.323, "b": 5.181, "c": 10.427, "beta": 102.2}, "sites": [["C", "2a", 0.1182, 0, 0.1978], ["C", "2a", 0.1443, 0.0314, 0.6394], ["C", "2a", 0.216, 0.8011, 0.1423], ["C", "2a", 0.2205, 0.1957, 0.8539], ["C", "2a", 0.2391, 0.2139, 0.5954], ["C", "2a", 0.3057, 0.5961, 0.2347], ["C", "2a", 0.322, 0.3798, 0.8176], ["C", "2a", 0.3321, 0.392, 0.6824], ["H", "2a", 0.0643, 0.8874, 0.7996], ["H", "2a", 0.0717, 0.8891, 0.5765], ["H", "2a", 0.1334, 0.7062, 0.06], ["H", "2a", 0.1823, 0.8097, 0.3538], ["H", "2a", 0.2014, 0.1833, 0.9533], ["H", "2a", 0.2437, 0.2214, 0.4926], ["H", "2a", 0.308, 0.9026, 0.0999], ["H", "2a", 0.3965, 0.5317, 1.0019], ["H", "2a", 0.4183, 0.5796, 0.5412], ["H", "2a", 0.4511, 0.7113, 0.8796], ["H", "2a", 0.493, 0.7049, 0.698], ["O", "2a", 0.048, 0.1763, 0.1288], ["O", "2a", 0.1109, 0.9765, 0.321], ["O", "2a", 0.2852, 0.5908, 0.3521], ["O", "2a", 0.3949, 0.4443, 0.188], ["N", "2a", 0.1372, 0.0245, 0.7666], ["N", "2a", 0.4168, 0.5377, 0.909], ["N", "2a", 0.429, 0.5646, 0.6396]], "relaxed_in": "r²SCAN+rVV10", "starting_structure": "a measured one from the Crystallography Open Database"}, "ground_state": {"method": "r²SCAN+rVV10", "program": "dft", "energy_above_hull_meV_per_atom": 138, "band_gap_eV": 3.14, "magnetic_order": "none"}, "notes_on_the_results": {"notes": ["Spin–orbit coupling doesn't change the gap in r²SCAN on this structure, and so is taken not to change HSE06's.", "The remaining notes are on the crystal's structure and ground state.", "Its volume ends 6% smaller than in the measured structure from which it began. The calculation leaves out thermal and zero-point expansion."]}, "run_times": {"this_property": ["HSE06 single point with band energies (52 atoms, 18 k-points, bands at 8 k-points): 40 s on 16 vCPUs (AMD EPYC).", "r²SCAN single point, 2 runs (52 atoms): 8 s (24 k-points) and 18 s (96 k-points) on 16 vCPUs (AMD EPYC).", "r²SCAN single point with band energies, 6 runs (52 atoms, 24 k-points): from 10 s (bands at 10 k-points) to 25 s (bands at 72 k-points) on 16 vCPUs (AMD EPYC), summing to 89 s.", "r²SCAN+SOC single point with band energies (52 atoms, 24 k-points, with a search for the band edges over many further k-points): 92 s on 16 vCPUs (AMD EPYC).", "Together these used 66 vCPU-minutes.", "Of these, the runs added for a study of the band edges with spin–orbit coupling (methods run: r²SCAN, r²SCAN+SOC) used 55 vCPU-minutes.", "A calculation may also rest on runs that weren't added for it."]}}